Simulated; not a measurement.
{"material": "amorphous Si₄₆N₄₀H₁₄ at 2.864 g/cm³", "nominal_atomic_percent": {"H": 14.0, "N": 40.0, "Si": 46.0}, "how_its_cells_were_made": "Learned potentials (NEPs) cooled 6 melts of about 110 atoms (starting temperature 3900 to 4000 K) at 8.5 to 35 K/ps, at the stated density. Of several coolings of each, the amorphous one of lowest energy was annealed by the learned potential PET-MAD. The amorphous ones were 6 from NEP89. VASP, in r²SCAN+rVV10 without spin, then relaxed each glass's atoms at 0 K. Springs hindered gas molecules from forming while it was hot. The density is an input. So fast a quench leaves far more dangling bonds than a real film has, and the composition may really crystallise or unmix.", "cell": "Number 4 of 6. One cell's values scatter about the glass's.", "atoms_in_the_cell": {"H": 15, "N": 45, "Si": 51}, "structure": {"method": "A learned potential's quench, last relaxed in r²SCAN+rVV10 by our DFT code.", "cubic_cell_side_angstrom": 10.64, "positions_angstrom": {"H": [[6.16, 4.18, 6.88], [1.04, 4.95, 1.78], [8.47, 4.08, 5.16], [7.08, 2.27, 2.65], [3.38, 3.72, 3.33], [8.31, 1.93, 5.37], [4.32, 2.96, 6.97], [6.23, 2.29, 7.47], [10.21, 6.64, 8.13], [6.86, 0.3, 7.32], [2.85, 7.79, 10.6], [6.23, 2.04, 5.44], [8.38, 4.63, 3.43], [6.33, 7.52, 10.63], [9.55, 0.75, 7.06]], "N": [[2.86, 10.2, 9.61], [1.19, 2.7, 3.98], [9.7, 7.62, 4.9], [4.4, 4.96, 9.34], [1.63, 7.71, 3.61], [7.92, 10.6, 1.37], [10.07, 9.13, 2.56], [0.59, 6.59, 10.52], [3.32, 1.3, 2.38], [6.58, 6.56, 8.53], [8.83, 2.58, 0.68], [4.32, 5.95, 6.79], [10.36, 2.02, 9.03], [8.47, 10.04, 5.29], [6.81, 9.8, 9.64], [4.56, 7.77, 3.91], [1.57, 8.29, 8.4], [3.63, 1.53, 5.14], [9.44, 6.53, 2.19], [2.4, 4.33, 5.76], [10.55, 3.59, 6.62], [3.42, 9.07, 6.12], [6.44, 4.35, 0.85], [1.47, 10.63, 4.07], [0.45, 9.48, 6.29], [2.14, 9.56, 1.62], [7.4, 8.3, 3.55], [7.2, 3.82, 9.21], [0.86, 2.58, 1.19], [8.46, 5.65, 7.23], [5.05, 9.4, 1.28], [5.62, 1.29, 0.87], [0.22, 5.25, 4.33], [2.29, 2.97, 8.44], [2.0, 5.64, 8.34], [8.65, 8.43, 7.61], [9.08, 8.44, 10.59], [8.72, 5.49, 10.3], [6.39, 8.04, 6.16], [1.57, 6.94, 6.13], [1.49, 1.43, 6.66], [10.59, 0.15, 0.34], [9.47, 1.54, 3.12], [5.59, 10.21, 4.81], [4.32, 7.92, 8.51]], "Si": [[9.22, 0.93, 4.78], [2.96, 8.52, 9.34], [6.35, 10.37, 0.6], [0.78, 2.56, 7.77], [4.91, 8.7, 7.04], [0.65, 0.38, 5.59], [3.88, 0.68, 8.7], [9.43, 9.74, 1.09], [5.06, 2.0, 2.41], [7.82, 5.44, 8.82], [9.06, 0.93, 8.45], [2.59, 5.71, 6.75], [1.12, 9.26, 2.99], [5.39, 7.63, 1.11], [7.58, 2.64, 7.9], [8.45, 9.3, 9.15], [0.61, 6.85, 4.75], [1.72, 10.56, 0.24], [6.98, 9.22, 4.95], [4.11, 9.32, 4.48], [2.41, 1.43, 3.93], [0.84, 6.8, 8.81], [9.61, 6.8, 0.44], [6.1, 7.18, 3.22], [9.5, 8.89, 6.11], [2.46, 1.94, 0.88], [5.27, 1.27, 4.64], [7.98, 4.01, 0.21], [5.88, 10.32, 8.25], [6.48, 5.08, 3.95], [9.06, 7.89, 3.3], [1.72, 5.43, 0.55], [3.7, 10.01, 2.25], [9.78, 4.97, 3.0], [3.57, 4.65, 4.47], [8.2, 1.56, 1.97], [7.49, 7.18, 7.18], [2.66, 4.4, 9.3], [3.18, 1.96, 6.91], [10.37, 1.88, 0.08], [5.32, 4.82, 5.85], [4.51, 2.04, 10.37], [0.88, 3.91, 5.2], [1.83, 8.54, 6.72], [5.57, 3.96, 10.03], [0.02, 2.79, 2.71], [3.75, 6.05, 1.38], [4.88, 6.32, 8.39], [5.26, 4.34, 2.17], [3.18, 6.78, 3.46], [8.89, 4.11, 6.56]]}}, "density": {"method": "It's an input.", "g_per_cm3": 2.86}, "pressure": {"method": "The static pressure at that density, in r²SCAN+rVV10 by our DFT code.", "known_error": "It was within 1.5 GPa of VASP's in 19 films. It depends on the quench, and isn't a prediction of a deposited film's stress.", "gpa": 3.4}, "thermal_conductivity": {"method": "Calculated by the harmonic theory of Allen and Feldman, in r²SCAN+rVV10 without spin, by our plane-wave PAW DFT code. That relaxed the cell's atoms again at its volume, to 0.003 eV/Å, and found its force constants by perturbation theory, at 500 eV and the k-point (¼, ¼, ¼). They were interpolated to 4×4×4 wavevectors, with the long-ranged forces of the Born charges. A mode's diffusivity sums its couplings to the others by the heat flux, and we gave that sum's delta function a Gaussian's standard deviation of 1.7 meV, which is four spacings of the lower half of the modes. The modes have Bose–Einstein statistics, and the structure is frozen at every temperature. Anharmonicity, the long free paths of sound waves, any electrons' heat and a film's interfaces are left out.", "known_error": "It failed its check, and can read far too low. For 17 films of silicon nitride, silicon and carbon at room temperature, it gave a median 0.7 of the measured value, and 0.4 to 1.0 for eight in ten. It told them apart no better than one constant does. Hydrogenated silicon came out at a third of the measured value, and a bulk diamond-like carbon at under a tenth. Three carbon films read 0.8 to 1.5 at room temperature, and 0.4 to 0.9 at 100 K.", "cautions": ["Some of these results are doubtful; see the notes after them."], "at_300_k_w_per_m_k": 1.11, "along_x_y_and_z_at_300_k_w_per_m_k": [1.2, 1.07, 1.07], "by_temperature_w_per_m_k": {"100 K": 0.445, "150 K": 0.693, "200 K": 0.877, "250 K": 1.01, "300 K": 1.11, "400 K": 1.25, "500 K": 1.33, "600 K": 1.38}, "notes_on_the_results": {"cautions": ["In this cell, halving or doubling the Gaussian changes the value at 100 K by 18%."]}}, "dielectric_response": {"method": "Perturbation theory in r²SCAN+rVV10 by our DFT code, on a shifted 2×2×2 mesh, with the ions' part from the harmonic modes at Γ. One soft mode can dominate that part in a cell.", "known_error": "These weren't checked against measurements, and defect levels in a quenched cell's gap can inflate them. In 16 cells the electronic constant was a median 7% above that of a method in VASP, and the static one 11%.", "electronic_dielectric_constant": 6.03, "static_dielectric_constant": 10.2, "mean_born_charges_e": {"H": -0.5, "N": -2.78, "Si": 2.6}}, "run_times": ["r²SCAN+rVV10 relaxation, perturbation theory with a field and Allen–Feldman sums in our DFT code (111 atoms): 764 s on 16 vCPUs (AMD EPYC)."]}